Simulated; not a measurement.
{"formula": "Rb3BAs2", "space_group": "C2/c", "property": "large polarons", "method": {"name": "r²SCAN+rVV10, by Fröhlich's model and Feynman's solution of it, from the band masses, the Born charges and the vibrations at Γ, with the response to a field in r²SCAN", "program": "dft", "known_error": "In our tests on six simple semiconductors and halides, the electrons' coupling lay within 20% of the value that follows from measurements in five (listed by Devreese, arXiv:cond-mat/0004497) and was half of it in CuCl (whose measured phonon we took from memory), and holes, edges of d or f bands and compounds of Pb, Bi or Po weren't tested."}, "notes": ["Spin–orbit coupling is left out. Where an edge is made of the levels of As, other than s levels, it can change that carrier's mass severalfold, and the other values change with the mass.", "Masses are in electron masses, at the polar phonons' energy from each band edge, and α is the Fröhlich coupling. The model leaves out short-range forces, which can trap a carrier whatever its α.", "Here k is in the reciprocal vectors of the cell that is given.", "The remaining notes are on the crystal's structure and ground state.", "The gap in r²SCAN+rVV10 is typically 20 to 30% too narrow, by our tests."], "structure": {"cell": {"a": 9.693, "b": 9.356, "c": 9.621, "beta": 111.25}, "sites": [["Rb", "4e", 0, 0.1502, 0.25], ["Rb", "8f", 0.2058, 0.447, 0.9833], ["B", "4e", 0, 0.7833, 0.25], ["As", "8f", 0.126, 0.2201, 0.6421]], "relaxed_in": "r²SCAN+rVV10", "starting_structure": "a calculated one from the Materials Project"}, "values": {"electron_frohlich_coupling": 2.33, "electron_polaron_binding_meV": 39, "electron_polaron_mass_m_e": 0.79, "hole_frohlich_coupling": 4.62, "hole_polaron_binding_meV": 80, "hole_polaron_mass_m_e": 5.9, "mean_longitudinal_polar_phonon_meV": 16}, "ground_state": {"method": "r²SCAN+rVV10", "program": "dft", "energy_above_hull_meV_per_atom": 0, "magnetic_order": "none"}, "notes_on_the_results": {"notes": ["ε∞ is 4.25 and ε₀ is 7.83, and 1/ε∞ − 1/ε₀, as a mean over directions, is 0.109. The longitudinal polar modes that screen most lie between 9 and 42 meV. One mean stands for them only roughly.", "Electrons, at Γ: the conductivity mass is 0.50, and α uses ⟨√m⟩² = 0.49. Summed over the polar modes, α is 2.33, and with a mean phonon of 16 meV the length √(ħ/2mω) is 21.9 Å. The polaron is bound by 38.7 meV, and its mass is 0.79. Another valley at a point near k = (0.62, 0, −0.4), 0.10 eV further from the gap, is left out.", "Holes, at the zone-boundary point k = (0, 1, 0): the conductivity mass is 1.7, and α uses ⟨√m⟩² = 1.9, over 2 bands. Summed over the polar modes, α is 4.62, and with a mean phonon of 16 meV the length √(ħ/2mω) is 11.2 Å. The polaron is bound by 79.6 meV, and its mass is 5.9. The bands' mixing, which is left out, would make the polaron heavier. By direction and band, the masses run from about 0.87 to 4.4 or more, so one mass stands for them only roughly.", "Each band within 0.12 eV of an edge is calculated out to 0.4 Å⁻¹ from it, and interpolated smoothly between the calculated directions. The conductivity mass is from the carriers' mean squared speed in those bands, by Boltzmann's weights. Their kT is set to two fifths of the phonons' energy, so that a parabolic band's current would be carried at that energy.", "For the coupling and the range of masses, a band is taken as a parabola in each direction, which understates α and the polaron's mass where it flattens further out. Where it doesn't reach the phonons' energy, the parabola is fitted where it comes nearest to that, and is rough. In the coupling, a split-off band counts by its Boltzmann factor at 300 K, or is left out if it's over 0.04 eV away and flat in some direction. A polaron's mass is the conductivity mass times the factor that Feynman's whole solution gives for the ellipsoid that best fits its band."]}, "run_times": {"this_property": ["r²SCAN+rVV10 finite-difference Γ-point phonons with their ground state (12 atoms, 45 k-points): 81 s on 16 vCPUs (AMD EPYC).", "r²SCAN DFPT permittivity and Born charges with their ground state (12 atoms, 45 k-points, further k-points of its own for the field's response): 32 s on 16 vCPUs (AMD EPYC).", "r²SCAN+rVV10 single point with band energies, 2 runs (12 atoms, 30 k-points, bands at 105 k-points): 13 to 15 s each on 16 vCPUs (AMD EPYC).", "r²SCAN+rVV10 single point with band energies, 3 runs (12 atoms, 30 k-points): from 13 s (bands at 10 k-points) to 15 s (bands at 15 k-points) on 4 vCPUs (AMD EPYC), summing to 41 s.", "Together these used 40 vCPU-minutes."]}}